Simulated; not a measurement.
{"formula": "Ta5Nb4Rh", "space_group": "P4/mmm", "property": "orbital make-up of the electronic states", "method": {"name": "r²SCAN, with Löwdin's projections of the states", "program": "our DFT code", "known_error": "In our tests on 61 crystals, our DFT code and VASP agreed within 0.05 eV on a centre and 1 point on a share nine times in ten, but another choice of orbitals often changes a share by 10 to 60% of itself, and typically moves a centre by 0.1 eV, or by 0.3 for an early metal's d and 0.7 for a metal's p."}, "notes": ["Our DFT code projects the states on free atoms' orbitals, made orthogonal by Löwdin's method, and our own script averages over energy, so counts and shares are approximate.", "A shell's centre is the mean energy of the middle 80% of its filled states, over all its element's atoms, and its marks are the means around their 10% and 90% points. Its count includes its share of the bonds, so a formally empty shell has one too.", "Energies are from the Fermi level, and states are counted down to −12 eV, or −17 for Ta 5d and Nb 4d. A shell may have gaps between its marks, so its centre is a mean and needn't be a level. Weight in a distant band can pull a mark far out, and the centre too.", "Densities of states are of both spins, and are converged to about 5%, except beside narrow peaks and in dips. Those at the Fermi level are averaged over about 0.1 eV, so beside a steep edge they take in its tail.", "The rest of the states lies in shells that aren't named, such as most elements' outer s, or in no orbital, as between the atoms. Most metals' empty p shells aren't projected on, so their neighbours' counts and shares take in part of that weight.", "These states are calculated without spin–orbit coupling, which would split Ta 5d."], "values": {"filled_shells": {"Ta 5d": {"electrons_per_atom": 3.9, "centre_eV": -1.91, "lower_mark_eV": -4.0, "upper_mark_eV": -0.4}, "Nb 4d": {"electrons_per_atom": 4.3, "centre_eV": -1.77, "lower_mark_eV": -3.7, "upper_mark_eV": -0.3}, "Rh 4d": {"electrons_per_atom": 8.2, "centre_eV": -3.4, "lower_mark_eV": -4.9, "upper_mark_eV": -1.2}}, "states_at_the_fermi_level_per_eV_per_atom": 1.09, "mean_states_per_eV_per_atom_in_ranges_from_the_fermi_level": {"−1.5 to 0 eV": 1.3, "−0.3 to 0 eV": 1.27, "0 to 0.3 eV": 0.88, "0 to 1.5 eV": 0.75}, "shares_at_the_fermi_level_percent": {"Ta 5d": 42, "Nb 4d": 39, "Rh 4d": 5, "the rest": 15}, "states_at_the_fermi_level_per_eV_per_atom_of_its_element": {"Ta 5d": 0.9, "Nb 4d": 1.06, "Rh 4d": 0.5}}, "structure": {"cell": {"a": 3.275, "c": 16.37}, "sites": [["Ta", "1a", 0, 0, 0], ["Ta", "2g", 0, 0, 0.2057], ["Ta", "2g", 0, 0, 0.4046], ["Nb", "2h", 0.5, 0.5, 0.1016], ["Nb", "2h", 0.5, 0.5, 0.3051], ["Rh", "1d", 0.5, 0.5, 0.5]], "relaxed_in": "r²SCAN", "starting_structure": "a calculated one from the Alexandria database"}, "ground_state": {"method": "r²SCAN", "program": "our DFT code", "energy_above_hull_meV_per_atom": 54, "magnetic_order": "none"}, "notes_on_the_results": {"notes": ["Within 1.5 eV of the Fermi level the density of states, per eV and atom and averaged over about 0.1 eV, is highest (1.51) at the lower end of that range. Within 1.5 eV of the Fermi level it is lowest (0.44) at the upper end of that range."]}, "run_times": {"this_property": ["Our DFT code, r²SCAN single point with density of states (10 atoms, 363 k-points, 1,600-point k-mesh for the density of states): 22 s on 16 vCPUs (AMD EPYC)."]}}